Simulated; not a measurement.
{"formula": "Cs3CrO4", "space_group": "C2", "property": "relaxed structure and formation energy", "method": {"name": "r²SCAN+U (U = 1 eV on Cr)", "program": "dft", "known_error": "On oxides and halides with a U in our tests, it missed measured formation enthalpies by 0.03 eV per atom and volumes by 1% on average. Its competing phases and elements may have used any of our builds. Put on one zero, their energies agreed within 0.13 meV per atom in nine of ten, but about one magnetic run in fifty ended in another state."}, "notes": ["A learned potential took the relaxation's first steps, and DFT finished it. No distortion of lower symmetry was looked for, except any that an order of spins or orbitals brings, so the crystal may be unstable against one.", "The hull is built from a list of measured and predicted phases of these elements, in the same method. Most of those were relaxed by a learned potential and then loosely by DFT, which in a few left the potential's cell as it was.", "The energies of the metals with a U, and of O₂, F₂ and Cl₂, each have a shift that is fitted to measured formation enthalpies.", "A label such as Cs1 counts that element's sites, in the structure's order.", "The formation energy is relative to bcc Cs, Cr's fitted energy and O₂'s fitted energy.", "r²SCAN+U can choose the wrong magnetic order, or give one to a crystal that really has none.", "With a U, an order of the d orbitals can distort a crystal far more than it really does."], "caution": "Some of these results are doubtful; see the notes after them.", "structure": {"cell": {"a": 10.853, "b": 6.745, "c": 6.333, "beta": 125.19}, "sites": [["Cs", "2a", 0, 0, 0], ["Cs", "4c", 0.239, 0.4921, 0.244], ["Cr", "2b", 0, 0.5378, 0.5], ["O", "4c", 0.0036, 0.6841, 0.7234], ["O", "4c", 0.1607, 0.4003, 0.6439]], "relaxed_in": "r²SCAN+U (U = 1 eV on Cr)", "before_relaxation": {"source": "a calculated one from the Alexandria database", "space_group": "Imm2", "cell": {"a": 6.446, "b": 9.064, "c": 6.838}, "sites": [["Cs", "2a", 0, 0, 0], ["Cs", "4d", 0, 0.2369, 0.4976], ["Cr", "2b", 0, 0.5, 0.9562], ["O", "4c", 0.2782, 0, 0.3116], ["O", "4d", 0, 0.3382, 0.0913]]}}, "values": {"formation_energy_eV_per_atom": -1.948, "energy_above_hull_meV_per_atom": 33, "band_gap_eV": 0.62, "gap_is_direct": false, "least_direct_gap_eV": 0.67, "density_g_per_cm3": 4.51, "volume_Å3_per_atom": 23.68, "magnetic_order": "ferromagnetic", "kind_of_order_is_decided_in_this_method": false, "net_moment_μB_per_formula_unit": 1.0, "dimensions_of_bonding": 3, "is_polar": true, "nearest_neighbours_Å": {"Cr–O": 1.7, "Cs–O": 2.77}, "neighbours": {"Cs1": "4 O (2 at 2.77 and 2 at 3.09 Å) [CsO₄, all to one side, with angles of 79, 80, 81 and 155°]", "Cs2": "7 O at 2.89 to 3.44 Å [1 more O at 4.09 Å]", "Cr": "4 O (2 at 1.70 and 2 at 1.71 Å) [CrO₄ tetrahedron, angles 107 to 114°]", "O1": "1 Cr at 1.71 Å and 5 Cs at 2.77 to 3.43 Å", "O2": "1 Cr at 1.70 Å and 4 Cs at 2.89 to 3.44 Å"}, "shortest_distances_of_other_pairs_Å": {"Cs–Cr": 3.78, "Cs–Cs": 3.91}, "lowest_mixture_of_other_formulas": [{"formula": "Cs4CrO4", "space_group": "P-1", "share_of_atoms": 0.562, "formation_energy_eV_per_atom": -1.8, "structure_is_by_analogy": true}, {"formula": "Cs2CrO4", "space_group": "Pnma", "share_of_atoms": 0.438, "formation_energy_eV_per_atom": -2.105, "structure_is_from": "the Materials Project"}], "energy_above_that_mixture_meV_per_atom": -15}, "measured": ["Measured on Cs3CrO4 (phase not stated): formation enthalpy -1543.1 kJ/mol.", "Measured on Cs3CrO4 (phase not stated): formation enthalpy -1543.1 kJ/mol, or -1.9992 eV/atom."], "notes_on_the_results": {"notes": ["The lowest orders that were compared lie within 1 meV per magnetic atom of each other, so in this method the crystal would order only below about 10 K, if at all, unless other pairs of spins couple more strongly.", "The crystal's relaxation began in space group Imm2 with 8 atoms in the primitive cell, and didn't keep that symmetry.", "The crystal lies 33 meV per atom above another structure of this formula, one built by analogy with a form of Cs₃VO₄, in space group Pnma. That structure has a formation energy of −1.981 eV per atom and 22.5 Å³ per atom, and is listed with 32 atoms in its primitive cell. On its own mesh of k-points, that structure's gap is 0.6 eV in r²SCAN+U (a full calculation may find another magnetic order, and a gap that differs by about 1 eV).", "The magnetic order is undecided, since the lowest states are too close to rank with confidence.", "The gap depends on the order: in r²SCAN+U and on the same k-points, another state, with opposed spins and no net moment, has a gap that is 0.09 eV wider.", "Occupations of the d shells' natural orbitals, out of 1 for each spin, with U = 1 eV on Cr: Cr, majority 0.96, 0.43 × 2, 0.42, 0.38 and minority 0.39, 0.38, 0.36, 0.34, 0.27.", "The electrons with a U may settle in several states, and this is the lowest that a search found in this cell. The orbitals with a U have less symmetry than the starting structure, and the atoms were free to follow.", "The band gap is indirect, from the zone-boundary point k = (1, 0, −0.5) to the zone-boundary point k = (0.5, 0.5, −0.5). Both edges of the gap belong to the majority spin. The least direct gap within one spin lies at the zone-boundary point k = (1, 0, −0.5). Here k is in the reciprocal axes of the conventional cell.", "In our tests on oxides of tetravalent or pentavalent Cr, so narrow a gap in r²SCAN with a U was typically a quarter of HSE06's. So it may be several times too narrow, though the only one that we could set against measurement was too wide."]}, "run_times": {"relaxation_and_ground_state": ["The learned potential PET-OMat, first guess at the structure, which DFT may not use (8 atoms): 12 s on 4 vCPUs (Intel Xeon).", "r²SCAN+U single point, 15 runs: from 7 s (8 atoms, 3×3×3 k-mesh, spin-polarised, light settings) to 63 s (8 atoms, 6×6×6 k-mesh, spin-polarised) on 4 vCPUs, summing to 5.6 min.", "r²SCAN+U search for the lowest filling of the orbitals, 3 runs (8 atoms, 16 k-points, spin-polarised, light settings): 8 to 77 s each on 4 vCPUs, summing to 1.8 min.", "r²SCAN+U relaxation, 5 runs (8 atoms, spin-polarised): from 20 s (105 k-points, 3 steps) to 73 s (6×6×6 k-mesh, 2 steps) on 4 vCPUs, summing to 4.4 min.", "r²SCAN+U relaxation (16 atoms, 108 k-points, spin-polarised, 2 steps): 6 s on one H100 GPU.", "r²SCAN+U single point with band energies, 2 runs (8 atoms, 6×6×6 k-mesh, spin-polarised): 55 s (bands at 41 k-points) and 57 s (bands at 187 k-points) on 4 vCPUs (Intel Xeon 6975P-C).", "Together these used 55 vCPU-minutes and 6 s of an H100."]}}